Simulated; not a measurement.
{"formula": "Mg5Pd6Au", "space_group": "Immm", "property": "orbital make-up of the electronic states", "method": {"name": "r²SCAN, with Löwdin's projections of the states", "program": "our DFT code", "known_error": "In our tests on 61 crystals, our DFT code and VASP agreed within 0.05 eV on a centre and 1 point on a share nine times in ten, but another choice of orbitals often changes a share by 10 to 60% of itself, and typically moves a centre by 0.1 eV, or by 0.3 for an early metal's d and 0.7 for a metal's p."}, "notes": ["Our DFT code projects the states on free atoms' orbitals, made orthogonal by Löwdin's method, and our own script averages over energy, so counts and shares are approximate.", "A shell's centre is the mean energy of the middle 80% of its filled states, over all its element's atoms, and its marks are the means around their 10% and 90% points. Its count includes its share of the bonds, so a formally empty shell has one too.", "Energies are from the Fermi level, and states are counted down to −12 eV. A shell may have gaps between its marks, so its centre is a mean and needn't be a level. Weight in a distant band can pull a mark far out, and the centre too.", "Densities of states are of both spins, and are converged to about 5%, except beside narrow peaks and in dips. Those at the Fermi level are averaged over about 0.1 eV, so beside a steep edge they take in its tail.", "These states are calculated without spin–orbit coupling, which would split Au 5d."], "caution": "Some of these results are doubtful; see the notes after them.", "structure": {"cell": {"a": 4.238, "b": 6.986, "c": 12.706}, "sites": [["Mg", "2a", 0, 0, 0], ["Mg", "4i", 0, 0, 0.3454], ["Mg", "4j", 0.5, 0, 0.1718], ["Pd", "4h", 0, 0.27, 0.5], ["Pd", "8l", 0, 0.2398, 0.1693], ["Au", "2d", 0.5, 0, 0.5]], "relaxed_in": "r²SCAN", "starting_structure": "a calculated one from the Alexandria database"}, "values": {"filled_shells": {"Pd 4d": {"electrons_per_atom": 9.6, "centre_eV": -3.03, "lower_mark_eV": -4.6, "upper_mark_eV": -1.8}, "Au 5d": {"electrons_per_atom": 9.8, "centre_eV": -4.57, "lower_mark_eV": -5.6, "upper_mark_eV": -2.1}}, "states_at_the_fermi_level_per_eV_per_atom": 0.2, "mean_states_per_eV_per_atom_in_ranges_from_the_fermi_level": {"−1.5 to 0 eV": 0.34, "−0.3 to 0 eV": 0.22, "0 to 0.3 eV": 0.21, "0 to 1.5 eV": 0.3}, "shares_at_the_fermi_level_percent": {"Pd 4d": 20, "Au 5d": 2, "the rest": 77}, "states_at_the_fermi_level_per_eV_per_atom_of_its_element": {"Pd 4d": 0.081, "Au 5d": 0.06}}, "ground_state": {"method": "r²SCAN", "program": "our DFT code", "energy_above_hull_meV_per_atom": 0, "magnetic_order": "none"}, "notes_on_the_results": {"notes": ["Within 1.5 eV of the Fermi level the density of states, per eV and atom and averaged over about 0.1 eV, is highest (0.82) at the lower end of that range. Within 1.5 eV of the Fermi level it is lowest (0.20) at +0.10 eV.", "The rest of the states lies in shells that aren't named, such as most elements' outer s, or in no orbital, as between the atoms. At the Fermi level it is so large that the named shells are a poor description. Most metals' empty p shells aren't projected on, so their neighbours' counts and shares take in part of that weight."]}, "run_times": {"this_property": ["Our DFT code, r²SCAN single point with density of states (12 atoms, 9×9×9 k-mesh, 16×16×16 k-mesh for the density of states): 57 s on 16 vCPUs (AMD EPYC)."]}}